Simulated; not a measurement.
{"film": "amorphous In–Ga–Zn oxide (In:Ga:Zn = 1:3:2)", "defect": "an oxygen vacancy", "method": "Plane-wave PAW DFT in VASP 6.6.1, with the potentials In_d, Ga_d_GW, Zn, O and H, at 450 eV, in a periodic amorphous cell of about 72 metal atoms, made self-consistent at the one k-point (¼, ¼, ¼). Each run begins with a rough one in PBEsol, which in a charged cell gives a BRMIX warning, as it starts from neutral atoms. Every run is a single point at a structure that r²SCAN relaxed in our DFT code, in a cell that a learned potential had quenched. A defect's structure is a minimum from a search about one site. It needn't be the lowest there, nor its charge the stable one. The cell has one defect for about 100 O, and a uniform background cancels any charge. Its O are matched to the perfect film's by the least movement, which also names any vacant site, and a distance from the defect is from the nearest of that site and its H. r²SCAN and LAK are meta-GGAs, and HSE06 is a screened hybrid. A hyperfine coupling, as ESR or ENDOR sees it, is between the cell's one unpaired electron and a nucleus, with the atoms at rest, scalar relativity and no spin–orbit coupling. It has an isotropic (Fermi contact) part and a dipolar one, and its principal values include both. The core's polarisation is included for O, and left out for the metals. The nuclear g-factors are 5.586 for ¹H, −0.758 for ¹⁷O, 1.231 for ¹¹⁵In, 1.344 for ⁶⁹Ga and 0.350 for ⁶⁷Zn, from PySCF's table. An atom's spin is that within its own sphere, so the atoms' spins add up to less than one, and H's small sphere holds only about 37% of a neutral H atom's. The spread is the share of the atoms over which the spin lies, by the participation ratio of their spins' sizes. The pattern's standard deviation is that in field of all the ESR lines together, resolved splittings included, from the couplings of all the cell's In, Ga and H, taken as those isotopes, over all directions, at a g of 2 and in a much greater field. It isn't one line's width, and where one nucleus gives most of it, ESR may see separate lines. In, Ga and Zn count as bonded to O within 2.65, 2.35 and 2.5 Å, and to H within 2.45, 2.2 and 2.25, and H to O within 1.3. Sites with no such form, which can be most of them, give no value. Two sites that lead to one form count once, and a quantity is over those that have it in all its methods.", "film's_making": "The film is modelled by 8 cubic, periodic and stoichiometric cells of 168 atoms, with no surface and no hydrogen of their own. A learned potential cooled each from a melt, at 10 K/ps from 1,900 to 700 K, at no pressure. r²SCAN relaxed the cells to zero pressure, though a cube keeps a shear stress of about 1 GPa, and aged them: it put a vacancy (neutral, and +2) or a proton at each O, or a hydride beside each metal atom, relaxed, undid that and relaxed again, and kept any form that was over 0.04 eV lower with no O–O or metal–metal bond. A wider search can still find lower ones. A sputtered or ALD film isn't made so, and its structure may differ.", "known_errors": "Such a form is almost never the stable one, and many sites have none. Of about 2,100, 99% lay over the mean of the two neighbouring charges in HSE06, and a neutral H atom by 1.7 to 3.2 eV. In eight small radicals in r²SCAN, each element's largest principal values were on average within 3% of those of PySCF with all electrons. In another, whose spin lies in a p orbital of O, r²SCAN's isotropic part there was 50% too large, and HSE06's 4%. At a Zn with spin in its d shell, the core's term that is left out can exceed the isotropic coupling. In six defects' cells in r²SCAN, four k-points moved the largest isotropic coupling by at most 3%, though in three the gap closed, so a larger cell, which wasn't tried, might not hold the electron so. LAK's and HSE06's values are at r²SCAN's structure, and would differ at their own. No second code has repeated a film.", "lab_check": "Against the largest principal values at ten nuclei, of interstitial Zn in ZnSe, H in CaF₂, muonium in MgO and the radicals ZnH, GaO and InO, HSE06's median miss was 5%, with eight within 30%, which passes our bars of 15% and three quarters. r²SCAN's was 5%, and LAK's 6%. But the only Ga and In among them, in GaO and InO, were 46 and 68% too small in HSE06, 30 and 44% in r²SCAN, and 10 and 12% in LAK. We found no measured coupling of a vacancy, or in a film.", "summary_of": "Hyperfine couplings", "density_g/cm³": 5.48, "cells": 8, "the standard deviation of the whole ESR pattern at charge +1, in mT": {"values": 36, "how_many_of_those_are_of_a_form_that": {"lies over another that a wider search found at its site": 8, "is shallow in r²SCAN, and may ionise in a larger cell": 3}, "mean": {"r²SCAN": 147.0, "LAK": 146.7, "HSE06": 154.9}, "standard_deviation": {"r²SCAN": 136.0, "LAK": 134.0, "HSE06": 146.8}, "least": {"r²SCAN": 34.9, "LAK": 33.5, "HSE06": 35.7}, "most": {"r²SCAN": 495.9, "LAK": 486.4, "HSE06": 548.1}}, "¹¹⁵In's isotropic coupling at the metal with the most spin at charge +1, in MHz": {"values": 10, "how_many_of_those_are_of_a_form_that": {"lies over another that a wider search found at its site": 2, "is shallow in r²SCAN, and may ionise in a larger cell": 2}, "mean": {"r²SCAN": 3365, "LAK": 3329, "HSE06": 3609}, "standard_deviation": {"r²SCAN": 856, "LAK": 864, "HSE06": 897}, "least": {"r²SCAN": 2252, "LAK": 2190, "HSE06": 2573}, "most": {"r²SCAN": 4822, "LAK": 4731, "HSE06": 5333}, "mean_by_the_atom's_neighbours,_or_for_a_hydroxyl's_H_by_its_O's": {"4 O (5 values)": {"r²SCAN": 3830, "LAK": 3800, "HSE06": 4067}, "5 O (4 values)": {"r²SCAN": 2882, "LAK": 2830, "HSE06": 3144}}}, "⁶⁹Ga's isotropic coupling at the metal with the most spin at charge +1, in MHz": {"values": 26, "how_many_of_those_are_of_a_form_that": {"is shallow in r²SCAN, and may ionise in a larger cell": 1, "lies over another that a wider search found at its site": 6}, "mean": {"r²SCAN": 1646, "LAK": 1693, "HSE06": 1685}, "standard_deviation": {"r²SCAN": 694, "LAK": 746, "HSE06": 729}, "least": {"r²SCAN": 677, "LAK": 656, "HSE06": 679}, "most": {"r²SCAN": 2949, "LAK": 3053, "HSE06": 3077}}}